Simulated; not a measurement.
{"formula": "BaMgZnGa", "space_group": "R3m", "property": "Bader charges", "method": {"name": "r²SCAN, with Bader's analysis of the density", "program": "our DFT code", "known_error": "In our tests on over 100 crystals, our DFT code's and VASP's mean charges of an element differed by 0.01 e in the median, and by about 0.3 e at most, in perchlorates, where our DFT code's match a calculation with all the electrons."}, "notes": ["A Bader charge is not an oxidation state: in a salt it's usually smaller, and in an alloy it also counts how the atoms share the space.", "Our own script averages the atoms' charges, and gives any maximum of the density on a bond between two like atoms of a non-metal or metalloid to those atoms.", "Electrons between the atoms, as in an electride, count as an atom's unless the density has a maximum there."], "caution": "The crystal's structure or ground state is in some doubt; see the notes after the results.", "values": {"mean_charges_e": {"Ba": 1.19, "Mg": 1.38, "Zn": -1.12, "Ga": -1.46}, "mean_basin_volumes_Å3": {"Ba": 32.5, "Mg": 9.6, "Zn": 32.7, "Ga": 36.7}}, "structure": {"cell": {"a": 4.626, "c": 18.031}, "sites": [["Ba", "3a", 0, 0, 0], ["Mg", "3a", 0, 0, 0.4995], ["Zn", "3a", 0, 0, 0.1951], ["Ga", "3a", 0, 0, 0.7979]], "relaxed_in": "r²SCAN", "starting_structure": "a calculated one from the Alexandria database"}, "ground_state": {"method": "r²SCAN", "program": "our DFT code", "energy_above_hull_meV_per_atom": 94, "magnetic_order": "ferromagnetic", "kind_of_order_is_decided_in_this_method": false}, "notes_on_the_results": {"notes": ["The remaining notes are on the crystal's structure and ground state.", "The magnetic order is undecided, since no order with opposed spins was tried. DFT often gives a metal weak moments that the real one lacks, so this one's may not be real."]}, "run_times": {"this_property": ["Our DFT code, r²SCAN single point with Bader charges (4 atoms, 2,646 k-points, spin-polarised): 41 s on 16 vCPUs (AMD EPYC)."]}}